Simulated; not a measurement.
{"series": "Si in conducting nitrides, on a non-metal's site", "what_changes": "the host", "about": "These values are gathered from the members' own records, and the series may have further members that aren't given here. A pair of members is compared in the methods that have both. The methods disagree on it if two put it in opposite orders, each by more than any stated margin, and it's otherwise too close to tell if one is within that margin. Signs are counted likewise. A percentage is null where the mean size is within the margin. Agreement between methods doesn't show that they're right.", "quantities": [{"quantity": "the solution energy from the guest's element, with the replaced atom going to its own pure element, in eV", "methods_and_checks": ["Calculated in the DFT code at 0 K, at r²SCAN's structures, which began from a learned potential's search. The other methods are single points. These solution energies haven't been checked against measurements."], "members": [{"member": "TiN (N site)", "r²SCAN": 7.08, "PBEsol": 6.75, "RPBE": 5.91, "optB86b-vdW": 6.78}, {"member": "Ti₂AlN (N site)", "r²SCAN": 5.97, "PBEsol": 5.81, "RPBE": 4.99, "optB86b-vdW": 5.81}, {"member": "Ti₂N (N site)", "r²SCAN": 5.51, "PBEsol": 5.59, "RPBE": 4.65, "optB86b-vdW": 5.58}, {"member": "ordered TiAlN₂ (N site)", "r²SCAN": 8.78, "PBEsol": 8.28, "RPBE": 7.35, "optB86b-vdW": 8.33}, {"member": "ordered Ti₂CN (C site)", "r²SCAN": 4.76, "PBEsol": 4.19, "RPBE": 4.21, "optB86b-vdW": 4.33}, {"member": "ordered Ti₂CN (N site)", "r²SCAN": 6.41, "PBEsol": 6.05, "RPBE": 5.32, "optB86b-vdW": 6.12}, {"member": "V₂N (N site)", "r²SCAN": 5.55, "PBEsol": 5.77, "RPBE": 4.78, "optB86b-vdW": 5.65}, {"member": "hexagonal VN (N site)", "r²SCAN": 7.02, "PBEsol": 6.77, "RPBE": 5.85, "optB86b-vdW": 6.76}, {"member": "ZrN (N site)", "r²SCAN": 5.76, "PBEsol": 5.78, "RPBE": 4.9, "optB86b-vdW": 5.78}, {"member": "Nb₂N (N site)", "r²SCAN": 4.6, "PBEsol": 4.82, "RPBE": 3.93, "optB86b-vdW": 4.78}, {"member": "Nb₄N₃ (N site)", "r²SCAN": 5.44, "PBEsol": 5.44, "RPBE": 4.58, "optB86b-vdW": 5.43}, {"member": "hexagonal NbN (N site)", "r²SCAN": 5.88, "PBEsol": 5.65, "RPBE": 4.85, "optB86b-vdW": 5.71}, {"member": "orthorhombic MoN (N site)", "note": "Its own record lists a doubt.", "r²SCAN": 4.4, "PBEsol": 4.19, "RPBE": 3.39, "optB86b-vdW": 4.23}, {"member": "tetragonal Mo₂N (N site)", "note": "Its own record lists a doubt.", "r²SCAN": 4.02, "PBEsol": 4.27, "RPBE": 3.28, "optB86b-vdW": 4.21}, {"member": "HfN (N site)", "r²SCAN": 5.93, "PBEsol": 5.97, "RPBE": 4.99, "optB86b-vdW": 5.94}, {"member": "Ta₂N (N site)", "r²SCAN": 5.15, "PBEsol": 5.29, "RPBE": 4.39, "optB86b-vdW": 5.25}, {"member": "Ta₄N₅ (N site)", "r²SCAN": 5.1, "PBEsol": 4.88, "RPBE": 4.31, "optB86b-vdW": 4.94}, {"member": "Ta₅N₆ (N site)", "note": "Its own record lists a doubt.", "r²SCAN": 4.5, "PBEsol": 4.46, "RPBE": 3.86, "optB86b-vdW": 4.5}, {"member": "ordered Ta₄N₃ (N site)", "note": "Its own record lists a doubt.", "r²SCAN": 5.66, "PBEsol": 5.66, "RPBE": 4.73, "optB86b-vdW": 5.61}, {"member": "ordered TiTaN₂ (N site)", "r²SCAN": 6.04, "PBEsol": 6.34, "RPBE": 5.23, "optB86b-vdW": 6.22}, {"member": "ε-TaN (N site)", "note": "Its own record lists a doubt.", "r²SCAN": 6.59, "PBEsol": 6.45, "RPBE": 5.57, "optB86b-vdW": 6.43}, {"member": "θ-TaN (N site)", "note": "Its own record lists a doubt.", "r²SCAN": 6.22, "PBEsol": 6.05, "RPBE": 5.13, "optB86b-vdW": 6.07}, {"member": "NbO-type WN (N site)", "r²SCAN": 2.63, "PBEsol": 2.57, "RPBE": 2.26, "optB86b-vdW": 2.8}, {"member": "tetragonal W₂N (N site)", "note": "Its own record lists a doubt.", "r²SCAN": 4.78, "PBEsol": 4.7, "RPBE": 3.78, "optB86b-vdW": 4.72}], "agreement": {"margin": 0.05, "all methods": {"on_each_member's_sign": {"agree": 24, "disagree": 0}, "on_each_pair's_order": {"agree": 252, "disagree": 12, "too_close_to_tell": 12}}, "PBEsol against r²SCAN": {"on_each_member's_sign": {"agree": 24, "disagree": 0}, "on_each_pair's_order": {"agree": 254, "disagree": 10, "too_close_to_tell": 12}, "mean_difference": -0.0854, "mean_absolute_difference_as_percent_of_the_mean_size": 3.4, "mean_absolute_difference_in_changes_between_members_as_percent_of_their_mean_size": 19.9}, "RPBE against r²SCAN": {"on_each_member's_sign": {"agree": 24, "disagree": 0}, "on_each_pair's_order": {"agree": 266, "disagree": 3, "too_close_to_tell": 7}, "mean_difference": -0.897, "mean_absolute_difference_as_percent_of_the_mean_size": 16.1, "mean_absolute_difference_in_changes_between_members_as_percent_of_their_mean_size": 19.1}, "optB86b-vdW against r²SCAN": {"on_each_member's_sign": {"agree": 24, "disagree": 0}, "on_each_pair's_order": {"agree": 259, "disagree": 6, "too_close_to_tell": 11}, "mean_difference": -0.075, "mean_absolute_difference_as_percent_of_the_mean_size": 2.9, "mean_absolute_difference_in_changes_between_members_as_percent_of_their_mean_size": 16.3}}}, {"quantity": "the migration barrier of the guest and a vacancy as a pair, along the easiest direction, in eV", "methods_and_checks": ["Calculated in the DFT code at 0 K, at r²SCAN's structures, which began from a learned potential's search. The other methods are single points. In compounds, activation energies were on average 51% off the measured ones, and 9 of 10 were too high. That misses our mark for the values."], "members": [{"member": "TiN (N site)", "r²SCAN": 2.91, "PBEsol": 2.64, "RPBE": 2.49, "optB86b-vdW": 2.72}, {"member": "ordered TiAlN₂ (N site)", "r²SCAN": 3.63, "PBEsol": 3.09, "RPBE": 3.09, "optB86b-vdW": 3.25}, {"member": "hexagonal VN (N site)", "note": "A host atom's hop limits the path, and atoms can take wrong sites well under its top. Cycles with two host atoms on wrong sites weren't tried, so the barrier is an upper bound. Its own record lists a doubt.", "r²SCAN": 3.72, "PBEsol": 3.57, "RPBE": 3.38, "optB86b-vdW": 3.52}, {"member": "ZrN (N site)", "r²SCAN": 3.36, "PBEsol": 3.46, "RPBE": 3.21, "optB86b-vdW": 3.41}, {"member": "hexagonal NbN (N site)", "r²SCAN": 3.76, "PBEsol": 3.32, "RPBE": 3.26, "optB86b-vdW": 3.37}, {"member": "HfN (N site)", "r²SCAN": 3.5, "PBEsol": 3.62, "RPBE": 3.39, "optB86b-vdW": 3.55}, {"member": "ordered TiTaN₂ (N site)", "r²SCAN": 2.62, "PBEsol": 2.69, "RPBE": 2.45, "optB86b-vdW": 2.66}, {"member": "θ-TaN (N site)", "note": "Its own record lists a doubt.", "r²SCAN": 4.67, "PBEsol": 4.14, "RPBE": 4.12, "optB86b-vdW": 4.21}], "agreement": {"margin": 0.05, "all methods": {"on_each_member's_sign": {"agree": 8, "disagree": 0}, "on_each_pair's_order": {"agree": 21, "disagree": 4, "too_close_to_tell": 3}}, "PBEsol against r²SCAN": {"on_each_member's_sign": {"agree": 8, "disagree": 0}, "on_each_pair's_order": {"agree": 21, "disagree": 4, "too_close_to_tell": 3}, "mean_difference": -0.205, "mean_absolute_difference_as_percent_of_the_mean_size": 7.9, "mean_absolute_difference_in_changes_between_members_as_percent_of_their_mean_size": 47.6}, "RPBE against r²SCAN": {"on_each_member's_sign": {"agree": 8, "disagree": 0}, "on_each_pair's_order": {"agree": 21, "disagree": 3, "too_close_to_tell": 4}, "mean_difference": -0.347, "mean_absolute_difference_as_percent_of_the_mean_size": 9.9, "mean_absolute_difference_in_changes_between_members_as_percent_of_their_mean_size": 30.8}, "optB86b-vdW against r²SCAN": {"on_each_member's_sign": {"agree": 8, "disagree": 0}, "on_each_pair's_order": {"agree": 22, "disagree": 3, "too_close_to_tell": 3}, "mean_difference": -0.185, "mean_absolute_difference_as_percent_of_the_mean_size": 6.2, "mean_absolute_difference_in_changes_between_members_as_percent_of_their_mean_size": 35.5}}}, {"quantity": "the activation energy at a fixed concentration of vacancies, in eV", "methods_and_checks": ["Calculated in the DFT code at 0 K, at r²SCAN's structures, which began from a learned potential's search. The other methods are single points. In compounds, activation energies were on average 51% off the measured ones, and 9 of 10 were too high. That misses our mark for the values."], "members": [{"member": "TiN (N site)", "r²SCAN": 2.71, "PBEsol": 2.49, "RPBE": 2.33, "optB86b-vdW": 2.58}, {"member": "ordered TiAlN₂ (N site)", "r²SCAN": 2.72, "PBEsol": 2.47, "RPBE": 2.36, "optB86b-vdW": 2.54}, {"member": "hexagonal VN (N site)", "note": "A host atom's hop limits the path, and atoms can take wrong sites well under its top. Cycles with two host atoms on wrong sites weren't tried, so the barrier is an upper bound. Its own record lists a doubt.", "r²SCAN": 3.15, "PBEsol": 3.12, "RPBE": 2.88, "optB86b-vdW": 3.06}, {"member": "ZrN (N site)", "r²SCAN": 3.18, "PBEsol": 3.27, "RPBE": 3.05, "optB86b-vdW": 3.22}, {"member": "hexagonal NbN (N site)", "r²SCAN": 3.38, "PBEsol": 2.99, "RPBE": 2.94, "optB86b-vdW": 3.04}, {"member": "HfN (N site)", "r²SCAN": 3.29, "PBEsol": 3.4, "RPBE": 3.19, "optB86b-vdW": 3.32}, {"member": "ordered TiTaN₂ (N site)", "r²SCAN": 2.3, "PBEsol": 1.96, "RPBE": 1.98, "optB86b-vdW": 2.04}, {"member": "θ-TaN (N site)", "note": "Its own record lists a doubt.", "r²SCAN": 4.08, "PBEsol": 3.65, "RPBE": 3.64, "optB86b-vdW": 3.72}], "agreement": {"margin": 0.05, "all methods": {"on_each_member's_sign": {"agree": 8, "disagree": 0}, "on_each_pair's_order": {"agree": 23, "disagree": 3, "too_close_to_tell": 2}}, "PBEsol against r²SCAN": {"on_each_member's_sign": {"agree": 8, "disagree": 0}, "on_each_pair's_order": {"agree": 23, "disagree": 3, "too_close_to_tell": 2}, "mean_difference": -0.182, "mean_absolute_difference_as_percent_of_the_mean_size": 7.5, "mean_absolute_difference_in_changes_between_members_as_percent_of_their_mean_size": 40.7}, "RPBE against r²SCAN": {"on_each_member's_sign": {"agree": 8, "disagree": 0}, "on_each_pair's_order": {"agree": 24, "disagree": 2, "too_close_to_tell": 2}, "mean_difference": -0.305, "mean_absolute_difference_as_percent_of_the_mean_size": 9.8, "mean_absolute_difference_in_changes_between_members_as_percent_of_their_mean_size": 24.5}, "optB86b-vdW against r²SCAN": {"on_each_member's_sign": {"agree": 8, "disagree": 0}, "on_each_pair's_order": {"agree": 23, "disagree": 2, "too_close_to_tell": 3}, "mean_difference": -0.161, "mean_absolute_difference_as_percent_of_the_mean_size": 5.8, "mean_absolute_difference_in_changes_between_members_as_percent_of_their_mean_size": 29.7}}}, {"quantity": "the binding energy of the lowest pair of the guest and a vacancy, positive where they attract, in eV", "methods_and_checks": ["Calculated in the DFT code at 0 K, at r²SCAN's structures, which began from a learned potential's search. The other methods are single points. In compounds, activation energies were on average 51% off the measured ones, and 9 of 10 were too high. That misses our mark for the values."], "members": [{"member": "TiN (N site)", "r²SCAN": 0.2, "PBEsol": 0.15, "RPBE": 0.16, "optB86b-vdW": 0.15}, {"member": "ordered TiAlN₂ (N site)", "r²SCAN": 0.91, "PBEsol": 0.62, "RPBE": 0.73, "optB86b-vdW": 0.71}, {"member": "hexagonal VN (N site)", "note": "A host atom's hop limits the path, and atoms can take wrong sites well under its top. Cycles with two host atoms on wrong sites weren't tried, so the barrier is an upper bound. Its own record lists a doubt.", "r²SCAN": 0.57, "PBEsol": 0.45, "RPBE": 0.49, "optB86b-vdW": 0.46}, {"member": "ZrN (N site)", "r²SCAN": 0.18, "PBEsol": 0.18, "RPBE": 0.16, "optB86b-vdW": 0.19}, {"member": "hexagonal NbN (N site)", "r²SCAN": 0.38, "PBEsol": 0.33, "RPBE": 0.33, "optB86b-vdW": 0.33}, {"member": "HfN (N site)", "r²SCAN": 0.21, "PBEsol": 0.23, "RPBE": 0.2, "optB86b-vdW": 0.23}, {"member": "ordered TiTaN₂ (N site)", "r²SCAN": 0.32, "PBEsol": 0.73, "RPBE": 0.47, "optB86b-vdW": 0.61}, {"member": "θ-TaN (N site)", "note": "Its own record lists a doubt.", "r²SCAN": 0.6, "PBEsol": 0.49, "RPBE": 0.49, "optB86b-vdW": 0.5}], "agreement": {"margin": 0.05, "all methods": {"on_each_member's_sign": {"agree": 8, "disagree": 0}, "on_each_pair's_order": {"agree": 20, "disagree": 4, "too_close_to_tell": 4}}, "PBEsol against r²SCAN": {"on_each_member's_sign": {"agree": 8, "disagree": 0}, "on_each_pair's_order": {"agree": 20, "disagree": 4, "too_close_to_tell": 4}, "mean_difference": -0.0237, "mean_absolute_difference_as_percent_of_the_mean_size": 31.2, "mean_absolute_difference_in_changes_between_members_as_percent_of_their_mean_size": 71.9}, "RPBE against r²SCAN": {"on_each_member's_sign": {"agree": 8, "disagree": 0}, "on_each_pair's_order": {"agree": 21, "disagree": 1, "too_close_to_tell": 6}, "mean_difference": -0.0425, "mean_absolute_difference_as_percent_of_the_mean_size": 19.0, "mean_absolute_difference_in_changes_between_members_as_percent_of_their_mean_size": 36.4}, "optB86b-vdW against r²SCAN": {"on_each_member's_sign": {"agree": 8, "disagree": 0}, "on_each_pair's_order": {"agree": 21, "disagree": 3, "too_close_to_tell": 4}, "mean_difference": -0.0237, "mean_absolute_difference_as_percent_of_the_mean_size": 24.6, "mean_absolute_difference_in_changes_between_members_as_percent_of_their_mean_size": 53.5}}}]}